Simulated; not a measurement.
{"formula": "V3MoRh2", "space_group": "Cmmm", "property": "Bader charges", "method": {"name": "r²SCAN, with Bader's analysis of the density", "program": "our DFT code", "known_error": "In our tests on over 100 crystals, our DFT code's and VASP's mean charges of an element differed by 0.01 e in the median, and by about 0.3 e at most, in perchlorates, where our DFT code's match a calculation with all the electrons."}, "notes": ["Sites are numbered by element in the order of the structure's list, and are given only where an element's atoms differ by 0.05 e or more.", "A Bader charge is not an oxidation state: in a salt it's usually smaller, and in an alloy it also counts how the atoms share the space.", "Our own script averages the atoms' charges, and gives any maximum of the density on a bond between two like atoms of a non-metal or metalloid to those atoms.", "Electrons between the atoms, as in an electride, count as an atom's unless the density has a maximum there.", "The remaining notes are on the crystal's structure and ground state.", "r²SCAN can give a metal moments that are too large, or that the real one lacks, and can choose the wrong order."], "values": {"mean_charges_e": {"V": 0.98, "Mo": -0.5, "Rh": -1.23}, "charges_of_unlike_sites_e": {"V1": 1.03, "V2": 0.96, "Rh1": -1.36, "Rh2": -1.12, "Rh3": -1.21}, "mean_basin_volumes_Å3": {"V": 10.0, "Mo": 16.9, "Rh": 18.4}}, "structure": {"cell": {"a": 4.286, "b": 12.869, "c": 6.072}, "sites": [["V", "4k", 0, 0, 0.2484], ["V", "8n", 0, 0.3316, 0.2437], ["Mo", "4i", 0, 0.1645, 0], ["Rh", "2b", 0.5, 0, 0], ["Rh", "2c", 0.5, 0, 0.5], ["Rh", "4j", 0, 0.1682, 0.5]], "relaxed_in": "r²SCAN", "starting_structure": "a calculated one from the Alexandria database"}, "ground_state": {"method": "r²SCAN", "program": "our DFT code", "energy_above_hull_meV_per_atom": 81, "magnetic_order": "ferromagnetic"}, "run_times": {"this_property": ["Our DFT code, r²SCAN single point with Bader charges (12 atoms, 560 k-points, spin-polarised): 39 s on 16 vCPUs (AMD EPYC)."]}}